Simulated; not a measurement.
{"formula": "GaN", "space_group": "P6_3mc", "property": "point defect", "of": {"defect": "interstitial K"}, "method": {"name": "DD-RSH-CAM supercell at one k-point, with the atoms relaxed from where r²SCAN left them after a search in PBEsol, and corrected for its size, with r²SCAN's changes of energy in a larger supercell of 140 atoms", "program": "VASP 6.6.1, with our DFT code for the band gap and the permittivities, and pydefect 0.10.1 for the correction", "known_error": "This sort of defect wasn't checked systematically, but donors' levels deeper than 0.1 eV were 0.4 eV from measured ones on average, and anion vacancies' 0.2 eV; those tests had no larger supercell and no relaxation in the hybrid. This method failed a later check on impurities of many sorts, though it would have passed without the cases in Ge. It missed 6 of 24 measured levels, and we allowed at most a fifth. With each missed one put at a band edge, it was off by 19% of the gap on average, and a guess of mid-gap by 28%. That leaves out 82 more, which it hadn't settled or hadn't been run for. Of the 17 in hosts other than Ge it missed 3, and was off by 14%, against that guess's 25%."}, "notes": ["Charges from +1 to −1 were calculated, in a supercell of 72 atoms whose images lie 9.5 Å apart. There, at one mean-value k-point, away from Γ, VASP relaxed nine defect structures with PBEsol, and then, with r²SCAN, the best at each charge that the defect held. A relaxation stops, often at its first step in the second functional, once it is predicted to gain under 4 meV more in the first or 8 meV in the second, and that gain is counted. One that runs out of steps may have up to 50 meV left. The size correction (after Kumagai and Oba) uses a static permittivity of 9.6 to 10.6 by axis.", "Only its likeliest places were calculated, so a lower one may have been missed. Only the nearest neighbours are listed, so longer bonds may be left out.", "A shallow level's depth isn't the hybrid's own, since the model takes its mass and permittivity from the study in r²SCAN.", "The remaining notes are on the crystal's structure and ground state.", "The gap in r²SCAN is typically 20 to 30% too narrow, by our tests."], "caution": "Some of these results are doubtful; see the notes after them.", "values": {"host_band_gap_eV": 3.63, "stable_charges": [1, 0], "transition_levels": [{"charges": "+1/0", "above_valence_band_eV": 3.6, "below_conduction_band_eV": 0.03, "kind": "shallow donor"}]}, "structure": {"cell": {"a": 3.183, "c": 5.183}, "sites": [["Ga", "2b", "1/3", "2/3", 0], ["N", "2b", "1/3", "2/3", 0.3768]], "relaxed_in": "r²SCAN", "starting_structure": "a calculated one from the Materials Project"}, "ground_state": {"method": "r²SCAN", "program": "our DFT code", "energy_above_hull_meV_per_atom": 0, "magnetic_order": "none"}, "notes_on_the_results": {"notes": ["VASP then relaxed the perfect cell and two of the defect's structures in DD-RSH-CAM, on the same lattice. The perfect cell's atoms hardly moved. The valence-band top is the perfect cell's highest level, moved by r²SCAN's step from its k-point to the true top, and the gap of 3.6 eV is DD-RSH-CAM's by our DFT code. DD-RSH-CAM's share of exact exchange falls from 100% at short range to 18% at long range, which is the inverse of the crystal's electronic permittivity, and is half way between at 0.3 Å.", "With r²SCAN, VASP also relaxed the states that are stable or nearly so in a larger supercell, of 140 atoms whose images lie 12.2 Å apart, and corrected them likewise. That changed their energies by +0.21 eV at +1. DD-RSH-CAM wasn't run in that cell, and its energies at those charges are given the same changes.", "As the Fermi level rises through the gap, the defect's charge goes from +1 to 0. (+1/0) is shallow: no deeper state of its electron was found, and a hydrogen-like model with a calculated band mass of 0.19 free-electron masses binds it by roughly 0.027 eV. No negative state was found to be stable in the gap.", "Counting from the valence-band top, the study from r²SCAN's energies, in HSE06's gap of 3.2 eV, has (+1/0) shallow, about 0.027 eV from the conduction-band bottom by a hydrogen-like model.", "At a charge of +1, it has 5 N at 2.24 to 2.57 Å and 5 Ga at 2.37 to 2.67 Å, and one Ga atom has moved 1.2 Å away from it.", "In DD-RSH-CAM some of the charge is in a band at a charge of 0, so that state is left out.", "The defect's own relaxation in DD-RSH-CAM gained 0.02 eV at +1.", "These further numbers aren't settled. A state at a charge of 0 isn't counted, since some of the charge is in a band. If it is counted, then by DD-RSH-CAM's own states, at +1 and 0, (+1/0) lies 0.44 eV inside the conduction band. The energy of so spread an electron depends on the cell. At its one k-point, the perfect crystal's lowest empty level lies 1.26 eV above the conduction-band bottom, and the electron gains up to 0.35 eV by exchange with itself.", "The functionals r²SCAN, HSE06 and DD-RSH-CAM agree that this defect can turn positive (a donor level), and that it is stable at a charge of +1 and 0. A level counts here however deep it is, and needn't dope the crystal. The one level that can be compared is (+1/0): r²SCAN, HSE06 and DD-RSH-CAM make it shallow by the same hydrogen-like model, and differ by under 1% of the gap. These results aren't independent: each hybrid starts from r²SCAN's structures and spins and tries no other charge, and r²SCAN takes HSE06's band edges.", "Across a series of dopants between the atoms in this crystal, r²SCAN, HSE06 and DD-RSH-CAM mostly agree on the trend of the levels that all three give as values. Among 7 dopants, 11 pairs of those levels have the same charges and lie at least 5% of the gap apart in some functional, and all three put 10 of these pairs in the same order. That leaves out any level that one of them doesn't settle, on which they may agree less. On whether a dopant can turn positive, negative, both or neither anywhere in the gap, they agree for 10 of the 10 whose stable charges all three give."]}, "run_times": {"this_property": ["Our DFT code, r²SCAN DFPT permittivity and Born charges with their ground state (4 atoms, 486 k-points, further k-points of its own for the field's response): 12 s on 4 vCPUs (Intel Xeon).", "Our DFT code, RPA@r²SCAN dielectric matrix at one q-point with its ground state (4 atoms, 18 k-points, 408 empty bands, 150 eV screening cutoff): 4 s on 4 vCPUs (AMD EPYC).", "Our DFT code, DD-RSH-CAM single point (4 atoms, 245 k-points): 9 s on 16 vCPUs (AMD EPYC).", "Our DFT code, r²SCAN single point (4 atoms, 245 k-points): 5 s on 4 vCPUs (AMD EPYC).", "Our DFT code, HSE06 single point (4 atoms, 245 k-points): 9 s on 16 vCPUs (AMD EPYC).", "Our DFT code, r²SCAN single point with band energies (4 atoms, 486 k-points, bands at 4 k-points): 3 s on 4 vCPUs (AMD EPYC).", "Our DFT code, r²SCAN DFPT Γ-point phonons, permittivity and Born charges with their ground state (4 atoms, 486 k-points, further k-points of its own for the field's response): 17 s on 4 vCPUs (AMD EPYC).", "pydefect, finite-size charge corrections, 10 runs: 2 to 3 s each on 4 vCPUs, summing to 25 s.", "Its runs, timed or not, include those on the perfect crystal, and the semilocal search for the defect's structures."]}}